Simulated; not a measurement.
{"material": "Ta(110) on SnO₂-ended BaSnO₃(001) (cubic perovskite structure)", "family": "metal films on ceramics with which they would react", "design": {"metal": "Ta(110)", "substrate": "BaSnO3(001):SnO2"}, "interface": "Ta(110) on SnO₂-ended BaSnO₃(001) (cubic perovskite structure)", "metal_structure": "bcc", "model": "A clean film on a clean face, at 0 K. It is strained to a common cell with at least six of its atoms to a layer, and never to a smaller one or a multiple of that, even where the two lattices match, so it usually meets the face at many different sites. The work of adhesion is the work to part them, or twice the metal's surface energy if that is less. The contact angle follows from it by the Young–Dupré equation.", "method": "r²SCAN+rVV10 with PAW at 450 eV, in the DFT code. The learned potential PET-MAD searched for the face's reconstruction and the film's placing, and DFT relaxed the lowest that it found, with the ceramic's lower half held and the film's outer layers rigid. There is no dipole correction. Each material's crystal and surface energy, and an insulator's band edges, were calculated once beforehand, and aren't among this design's timed runs.", "check_against_measurements": {"summary": "This method failed its check. On 45 pairs that would react, changes in the work of adhesion were 1.3 J/m² from those of liquid drops, mostly read at second hand, where 0.45 was allowed and predicting none gives 0.94. Under half of the large changes had the right sign. The drops' works were divided by 0.78, for temperature. A real drop lies on the products of its reaction, while this film lies on the unreacted crystal. The angle was not scored, and the height and any barrier are unchecked.", "properties": {}}, "warnings": ["A barrier below about 1 eV may be no barrier at all, since r²SCAN's Fermi level stops near its own conduction edge, which lies up to 0.8 eV below HSE06's."], "caution": "Some of these results are doubtful; see the notes after them.", "work_of_adhesion_J_per_m2": 2.93, "work_to_part_J_per_m2": 2.93, "work_to_part_before_sides_relax_J_per_m2": 4.6, "work_to_part_by_PET_MAD_J_per_m2": 2.59, "given_back_as_sides_relax_J_per_m2": {"film": 0.42, "ceramic": 1.25}, "contact_angle_degrees": 89, "metal_surface_energy_J_per_m2": 2.86, "ceramic_surface_energy_mean_of_both_faces_J_per_m2": 1.4, "first_layer_above_highest_ceramic_atom_angstrom": 1.87, "first_layer_to_nearest_ceramic_atom": {"Ta–Ba": {"least_angstrom": 4.21, "mean_angstrom": 4.83, "film_atoms": 9, "film_atoms_near_the_least": 5, "near_means_within_angstrom": 0.35}, "Ta–O": {"least_angstrom": 1.98, "mean_angstrom": 2.44, "film_atoms": 9, "film_atoms_near_the_least": 5, "near_means_within_angstrom": 0.35}, "Ta–Sn": {"least_angstrom": 2.75, "mean_angstrom": 3.0, "film_atoms": 9, "film_atoms_near_the_least": 6, "near_means_within_angstrom": 0.35}}, "in_the_top_angstrom_of_a_cell_of_the_bare_face": "2 O and 1 Sn", "area_angstrom2": 67.8, "film_principal_strains": [0.0204, -0.038], "angle_as_laid_between_film_shortest_in_plane_bond_and_face_shortest_repeat_degrees": 0.0, "k_mesh": [3, 3, 1], "electron_barrier_with_HSE06_edges_eV": -0.85, "ceramic_HSE06_gap_on_its_mesh_eV": 2.64, "barrier_range_over_the_middle_atoms_eV": 0.84, "barrier_definition": "The bulk's HSE06 conduction edge, lined up on the electrostatic potential at the slab's middle atoms, less the slab's r²SCAN+rVV10 Fermi level. The range is the span of those atoms' line-ups. That span is between single sites of a thin, relaxed slab, and isn't the mean's error. In 173 test designs the innermost atoms alone moved the mean by at most about 0.25 eV.", "bulk_HSE06_and_r2SCAN_edges_seconds_on_16_CPUs": 5, "structure_relaxed_by_PET_MAD": {"cell_angstrom": [[8.237, 0.0, 0.0], [0.0, 8.237, 0.0], [0.0, 0.0, 26.642]], "elements": ["Ba", "Ba", "Ba", "Ba", "O", "O", "O", "O", "Sn", "Sn", "Sn", "Sn", "O", "O", "O", "O", "O", "O", "O", "O", "Ba", "Ba", "Ba", "Ba", "O", "O", "O", "O", "Sn", "Sn", "Sn", "Sn", "O", "O", "O", "O", "O", "O", "O", "O", "Ta", "Ta", "Ta", "Ta", "Ta", "Ta", "Ta", "Ta", "Ta", "Ta", "Ta", "Ta", "Ta", "Ta", "Ta", "Ta", "Ta", "Ta", "Ta", "Ta", "Ta", "Ta", "Ta", "Ta", "Ta", "Ta", "Ta", "Ta", "Ta", "Ta", "Ta", "Ta", "Ta", "Ta", "Ta", "Ta"], "positions_angstrom": [[0.0, 8.236, 5.596], [0.0, 4.118, 5.596], [4.118, 8.236, 5.596], [4.118, 4.118, 5.596], [2.059, 2.06, 5.5], [2.059, 6.178, 5.5], [6.178, 2.06, 5.5], [6.178, 6.178, 5.5], [2.059, 2.059, 7.538], [2.059, 6.177, 7.538], [6.177, 2.059, 7.538], [6.177, 6.177, 7.538], [0.0, 2.059, 7.538], [0.0, 6.177, 7.538], [4.118, 2.059, 7.538], [4.118, 6.177, 7.538], [2.059, 0.0, 7.538], [2.059, 4.118, 7.538], [6.177, 0.0, 7.538], [6.177, 4.118, 7.538], [-0.002, 0.001, 9.588], [0.001, 4.118, 9.546], [4.118, 0.005, 9.58], [4.114, 4.117, 9.536], [2.022, 2.021, 9.73], [2.102, 6.207, 9.644], [6.116, 2.035, 9.641], [6.219, 6.217, 9.724], [1.928, 2.062, 11.803], [2.19, 6.141, 11.674], [6.055, 2.121, 11.67], [6.297, 6.18, 11.799], [-0.239, 1.389, 11.918], [0.24, 6.871, 11.971], [4.029, 2.661, 11.822], [4.208, 5.597, 11.812], [2.757, -0.084, 12.134], [1.452, 4.207, 11.844], [5.496, 0.114, 12.146], [6.793, 4.055, 11.836], [12.354, 10.986, 13.936], [9.595, 10.107, 14.446], [15.161, 9.165, 13.987], [12.373, 13.754, 13.944], [9.634, 12.774, 13.939], [15.097, 11.952, 13.939], [12.364, 8.251, 13.782], [9.577, 15.567, 13.995], [15.156, 14.622, 14.426], [13.746, 10.086, 16.365], [11.061, 9.125, 16.429], [8.245, 8.244, 16.41], [13.734, 12.826, 16.403], [10.992, 11.899, 16.407], [8.19, 11.005, 16.488], [13.67, 15.592, 16.417], [10.981, 14.633, 16.372], [8.296, 13.718, 16.49], [12.361, 10.988, 18.812], [9.615, 10.072, 18.812], [15.106, 9.157, 18.812], [12.361, 13.733, 18.812], [9.615, 12.818, 18.812], [15.106, 11.903, 18.812], [12.361, 8.242, 18.812], [9.615, 15.564, 18.812], [15.106, 14.648, 18.812], [13.733, 10.072, 21.142], [10.988, 9.157, 21.142], [8.242, 8.242, 21.142], [13.733, 12.818, 21.142], [10.988, 11.903, 21.142], [8.242, 10.988, 21.142], [13.733, 15.563, 21.142], [10.988, 14.648, 21.142], [8.242, 13.733, 21.142]]}, "structure_relaxed_by_DFT": {"cell_angstrom": [[8.237, 0.0, 0.0], [0.0, 8.237, 0.0], [0.0, 0.0, 26.642]], "elements": ["Ba", "Ba", "Ba", "Ba", "O", "O", "O", "O", "Sn", "Sn", "Sn", "Sn", "O", "O", "O", "O", "O", "O", "O", "O", "Ba", "Ba", "Ba", "Ba", "O", "O", "O", "O", "Sn", "Sn", "Sn", "Sn", "O", "O", "O", "O", "O", "O", "O", "O", "Ta", "Ta", "Ta", "Ta", "Ta", "Ta", "Ta", "Ta", "Ta", "Ta", "Ta", "Ta", "Ta", "Ta", "Ta", "Ta", "Ta", "Ta", "Ta", "Ta", "Ta", "Ta", "Ta", "Ta", "Ta", "Ta", "Ta", "Ta", "Ta", "Ta", "Ta", "Ta", "Ta", "Ta", "Ta", "Ta"], "positions_angstrom": [[0.0, 8.236, 5.596], [0.0, 4.118, 5.596], [4.118, 8.236, 5.596], [4.118, 4.118, 5.596], [2.059, 2.06, 5.5], [2.059, 6.178, 5.5], [6.178, 2.06, 5.5], [6.178, 6.178, 5.5], [2.059, 2.059, 7.538], [2.059, 6.177, 7.538], [6.177, 2.059, 7.538], [6.177, 6.177, 7.538], [0.0, 2.059, 7.538], [0.0, 6.177, 7.538], [4.118, 2.059, 7.538], [4.118, 6.177, 7.538], [2.059, 0.0, 7.538], [2.059, 4.118, 7.538], [6.177, 0.0, 7.538], [6.177, 4.118, 7.538], [0.0, -0.002, 9.35], [-0.003, 4.128, 9.589], [4.118, 0.0, 9.638], [4.12, 4.116, 9.666], [2.26, 2.035, 9.697], [2.282, 6.213, 9.627], [5.94, 2.021, 9.629], [6.005, 6.204, 9.702], [1.826, 2.042, 11.762], [1.965, 6.212, 11.652], [6.282, 2.022, 11.652], [6.398, 6.207, 11.774], [-0.044, 1.836, 10.975], [0.042, 6.45, 11.021], [4.186, 2.566, 11.953], [4.049, 5.682, 11.944], [2.646, -0.089, 12.222], [1.574, 4.188, 11.853], [5.545, 0.085, 12.205], [6.654, 4.058, 11.851], [12.314, 10.979, 13.919], [9.542, 10.127, 14.46], [15.152, 9.122, 14.178], [12.381, 13.742, 13.922], [9.567, 12.792, 13.917], [15.131, 11.929, 13.912], [12.348, 8.242, 13.852], [9.544, 15.604, 14.17], [15.148, 14.594, 14.471], [13.731, 10.079, 16.419], [11.036, 9.124, 16.466], [8.233, 8.244, 16.518], [13.709, 12.812, 16.44], [10.989, 11.912, 16.44], [8.185, 11.014, 16.547], [13.658, 15.603, 16.47], [10.966, 14.648, 16.417], [8.282, 13.712, 16.548], [12.351, 10.992, 18.817], [9.606, 10.077, 18.817], [15.097, 9.162, 18.817], [12.351, 13.738, 18.817], [9.606, 12.823, 18.817], [15.097, 11.908, 18.817], [12.351, 8.247, 18.817], [9.606, 15.568, 18.817], [15.097, 14.653, 18.817], [13.724, 10.077, 21.147], [10.979, 9.162, 21.147], [8.233, 8.247, 21.147], [13.724, 12.823, 21.147], [10.979, 11.907, 21.147], [8.233, 10.992, 21.147], [13.724, 15.568, 21.147], [10.979, 14.653, 21.147], [8.233, 13.738, 21.147]]}, "notes_on_the_results": {"known_limit": "The size of a negative barrier is unsure. Such a value says only that this method finds no barrier, with r²SCAN+rVV10's Fermi level above even HSE06's bulk conduction edge. Electrons can then enter the ceramic and bend its bands over 1 to 3 nm, so the value depends on the depth at which it's read, which here is the middle of a thin slab. On TiO₂ and titanates, and less so on NaTaO₃ and WO₃, a negative value may come more from the line-up than from bending, as it depends on which atoms place the edge. Which atoms place the edge correctly wasn't established.", "warnings": ["The ceramic's top, from which the height is taken, is at its highest O, and 0.57 Å above the bare face's. Of the atoms in its outer 1 Å, 6 of 8 O have risen by 0.20 to 0.57 Å, 2 of 4 Sn have risen by 0.13 to 0.15 Å and 2 of 8 O have sunk by 0.63 to 0.68 Å. The rest have kept their heights within 0.1 Å.", "The ceramic itself would cleave for less than the work of adhesion, at 2.80 J/m².", "By PET-MAD's energies of known phases, these two would react, by 0.62 eV an atom. This is their contact before any new phase has grown."]}, "run_times": ["search of a film's placings with PET-MAD (76 atoms): 127 s on 16 vCPUs (Intel Xeon).", "r²SCAN+rVV10 relaxation of a slab, 5 runs (36 to 76 atoms): 38 to 828 s each on 16 vCPUs (Intel Xeon).", "r²SCAN+rVV10 levels of a slab (76 atoms): 40 s on 16 vCPUs (Intel Xeon)."]}